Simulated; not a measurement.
{"formula": "ZrGeTeSe3", "space_group": "Cmc2_1", "property": "Seebeck coefficient against doping and temperature", "of": {"carriers": "holes"}, "method": {"name": "Boltzmann equation at a constant relaxation time, on HSE06's bands with spin–orbit coupling, as our own script fitted them to its levels and r²SCAN's", "program": "The DFT code and BoltzTraP2 26.3.1", "known_error": "In our tests on 16 doped crystals with gaps under 1 eV in r²SCAN, it missed 66 measured coefficients by 20 μV/K in the median, and nine in ten by under 70. Our checks add no k-points between the lines that a note describes, so a value can occasionally be off by several times what they show, above all where many bands cross near an edge, as in a supercell."}, "notes": ["Each mass is that of one parabolic band with as many holes and the same conductivity or Seebeck coefficient. Those are of the holes alone, and count the undoped crystal's own among them.", "The values without an axis are for grains of all orientations side by side.", "While one sign of carrier conducts, the coefficient depends on how the relaxation time changes with energy, and not on its length. The second set of values has scattering in proportion to the density of states, which in doped crystals missed measurements by more, nearly always falling short, and sometimes had the wrong sign.", "The highest power factor is sought among the dopings of 10¹⁷ to 10²¹ per cm³ that give the coefficient the carriers' own sign, and leave the Fermi level within 0.5 eV of the gap.", "Doping only moves the Fermi level in the static crystal's bands, which is crude at 10²¹ per cm³. Phonon drag and polarons are left out, and whether the crystal can be so doped or so heated isn't calculated.", "The remaining notes are on the crystal's structure and ground state.", "Without spin–orbit coupling, a narrow gap in r²SCAN+rVV10 of a compound of Sb, Te, Hg or Tl can be too wide as well as too narrow."], "caution": "Some of these results are doubtful; see the notes after them.", "structure": {"cell": {"a": 3.809, "b": 15.525, "c": 10.478}, "sites": [["Zr", "4a", 0, 0.1543, 0], ["Ge", "4a", 0, 0.2779, 0.2011], ["Te", "4a", 0, 0.4029, 0.6996], ["Se", "4a", 0, 0.1207, 0.7329], ["Se", "4a", 0, 0.2275, 0.4256], ["Se", "4a", 0, 0.4737, 0.4807]], "relaxed_in": "r²SCAN+rVV10", "starting_structure": "a calculated one from the Open Quantum Materials Database"}, "values": {"net_doping_per_cm3": [1e+18, 1e+19, 1e+20, 1e+21], "seebeck_coefficient_microvolt_per_K": {"300 K": [408, 217, 72, 17], "600 K": [500, 305, 132, 35], "900 K": [430, 360, 178, 58]}, "seebeck_coefficient_with_scattering_by_density_of_states_microvolt_per_K": {"300 K": [360, 171, 38, -8], "600 K": [445, 250, 81, -12], "900 K": [444, 299, 117, -7]}, "seebeck_coefficient_by_axis_microvolt_per_K": {"a": {"300 K": [427, 236, 89, 31], "600 K": [530, 335, 159, 66], "900 K": [330, 396, 215, 101]}, "b": {"300 K": [408, 216, 70, 9], "600 K": [498, 303, 129, 13], "900 K": [473, 354, 170, 21]}, "c": {"300 K": [402, 211, 65, 7], "600 K": [490, 294, 120, 13], "900 K": [464, 344, 160, 24]}}, "conductivity_over_relaxation_time_1e18_per_ohm_m_s": {"300 K": [0.059, 0.58, 5.1, 29], "600 K": [0.053, 0.52, 4.7, 28], "900 K": [0.058, 0.47, 4.3, 26]}, "conductivity_over_relaxation_time_by_axis_1e18_per_ohm_m_s": {"a": {"300 K": [0.03, 0.31, 3.4, 36], "600 K": [0.033, 0.33, 3.5, 36], "900 K": [0.047, 0.35, 3.5, 36]}, "b": {"300 K": [0.05, 0.5, 4.3, 22], "600 K": [0.045, 0.44, 4.0, 20], "900 K": [0.047, 0.39, 3.6, 18]}, "c": {"300 K": [0.096, 0.93, 7.5, 30], "600 K": [0.081, 0.8, 6.8, 28], "900 K": [0.081, 0.67, 5.9, 26]}}, "undoped_seebeck_coefficient_microvolt_per_K": {"600 K": 22, "900 K": 23}, "undoped_seebeck_coefficient_with_scattering_by_density_of_states_microvolt_per_K": {"600 K": 382, "900 K": 289}, "undoped_seebeck_coefficient_by_axis_microvolt_per_K": {"a": {"600 K": -388, "900 K": -259}, "b": {"600 K": 234, "900 K": 205}, "c": {"600 K": 248, "900 K": 198}}, "undoped_conductivity_over_relaxation_time_1e18_per_ohm_m_s": {"600 K": 0.0012, "900 K": 0.033}, "undoped_conductivity_over_relaxation_time_by_axis_1e18_per_ohm_m_s": {"a": {"600 K": 0.0012, "900 K": 0.038}, "b": {"600 K": 0.00081, "900 K": 0.022}, "c": {"600 K": 0.0014, "900 K": 0.038}}, "undoped_carriers_of_each_sign_per_cm3": {"600 K": 1.2e+16, "900 K": 3.8e+17}, "fermi_level_below_the_valence_band_top_eV": {"300 K": [-0.06, 0.01, 0.14, 0.49], "600 K": [-0.17, -0.05, 0.12, 0.48], "900 K": [-0.31, -0.13, 0.08, 0.46]}, "conductivity_mass_in_electron_masses": {"300 K": [0.48, 0.49, 0.56, 0.97], "600 K": [0.53, 0.54, 0.6, 1.0], "900 K": [0.6, 0.6, 0.65, 1.1]}, "seebeck_mass_in_electron_masses": {"300 K": [0.51, 0.51, 0.53, 0.58], "600 K": [0.53, 0.53, 0.55, 0.59], "900 K": [0.55, 0.55, 0.57, 0.66]}, "highest_power_factor_over_relaxation_time_1e10_W_per_m_K2_s": {"300 K": 3.1, "600 K": 8.3, "900 K": 14}, "doping_at_that_power_factor_per_cm3": {"300 K": 3e+19, "600 K": 9e+19, "900 K": 2e+20}, "seebeck_coefficient_at_that_power_factor_microvolt_per_K": {"300 K": 138, "600 K": 139, "900 K": 147}, "gap_of_these_bands_eV": 0.86}, "ground_state": {"method": "r²SCAN+rVV10", "program": "dft", "energy_above_hull_meV_per_atom": 15, "magnetic_order": "none"}, "notes_on_the_results": {"notes": ["The bands are r²SCAN's, corrected by a fit to HSE06's own levels at 39 k-points. Near the edges the fit misses a point that is left out of it by about 2 meV, on average.", "The bands have a gap of 0.86 eV, against a gap of 0.56 eV in r²SCAN with spin–orbit coupling.", "Within 0.3 eV of their top, the valence bands have maxima at the zone-boundary point k = (0, 1, 0) (one valley). Here k is in the reciprocal axes of the conventional cell. Valleys with a barrier of under 15 meV between them count as one. Where two bands cross, the interpolation can make the crossing look like a valley.", "The sums count the calculated bands' states within 1.2 eV of the band edges, with BoltzTraP2's limit on the Fermi function's argument (fd._FD_XMAX) set to 60. For the second set, our script finds the mean squared velocity at each energy in bins of 0.005 meV, on up to eight randomly shifted k-meshes.", "BoltzTraP2 interpolated the bands from 350 k-points that symmetry leaves distinct, and misses further points near the edges by about 1 meV. The crystal's lattice planes lie up to 10.5 Å apart, so each k-point near a band edge was put on a line of 12 across the zone, at right angles to those planes. As a check, the sums were repeated with lines of half as many, and with a Fourier series that is smoother from one line to the next, each time with other random shifts. That changes the given tables of Seebeck coefficients and conductivities by 3% or less, with a coefficient's size taken as at least 86 μV/K and at most 500.", "The undoped crystal's own electrons and holes change the coefficient by 10 μV/K or more up to 10¹⁸ per cm³ at 900 K, and the second set's often at heavier doping and lower temperature too. Those values hang on the gap, and on giving electrons and holes the same relaxation time.", "The undoped values hang on the gap, and the coefficient above all on the assumption that electrons and holes have the same relaxation time. At 600 K they hold only for a perfect crystal, since a real one's defects can outnumber so few carriers. At 300 K so few carriers cross the gap that they aren't given."]}, "run_times": {"this_property": ["r²SCAN single point, 2 runs (12 atoms): 15 s (48 k-points) and 26 s (120 k-points) on 4 vCPUs (AMD EPYC).", "r²SCAN single point with band energies (12 atoms, 80 k-points, bands at 100 k-points): 24 s on 16 vCPUs (AMD EPYC).", "r²SCAN single point with band energies, 2 runs (12 atoms, 80 k-points): 22 s (bands at 8 k-points) and 22 s (bands at 7 k-points) on 4 vCPUs (AMD EPYC).", "r²SCAN+SOC single point with band energies, 6 runs (12 atoms, 81 k-points): from 35 s (bands at 7 k-points) to 2.5 min (bands at 82 k-points) on 16 vCPUs (Intel Xeon), summing to 6.8 min.", "Gaussian-process model of a hybrid's correction to the bands, 3 runs: 1 to 2 s each on 4 vCPUs (Intel Xeon), summing to 5 s.", "HSE06+SOC single point with band energies, 4 runs (12 atoms, 20 k-points, light settings): from 1.9 min (bands at 6 k-points) to 4.3 min (bands at 9 k-points) on 32 vCPUs (Intel Xeon), summing to 12 min.", "r²SCAN+SOC single point with band energies, 3 runs (12 atoms, 81 k-points, bands at 66 k-points): 92 s to 2.3 min each on 16 vCPUs (Intel Xeon), summing to 5.5 min.", "BoltzTraP2, band interpolation and Boltzmann transport, 3 runs (12 atoms, 18 bands): from 12 s (350 irreducible k-points) to 18 s (293 irreducible k-points) on 4 vCPUs (AMD EPYC), summing to 47 s.", "BoltzTraP2, band interpolation and search for valleys (12 atoms, 18 bands, 158 irreducible k-points): 3 s on 4 vCPUs (AMD EPYC).", "Together these used 10 vCPU-hours."]}}